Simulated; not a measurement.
{"formula": "Zr2Se3", "space_group": "C2/m", "property": "plasma frequency and Fermi velocity", "method": {"name": "r²SCAN", "program": "The DFT code and BoltzTraP2 26.3.1", "known_error": "In our tests on 28 metals, its plasma frequencies missed the measured ones by 13% in the median and were mostly too high, most of all in the magnets Fe and FeSn, at 1.7 and 2.6 times the measured."}, "notes": ["BoltzTraP2 interpolated the bands from 654 irreducible k-points. The sums over the Fermi surface are at 300 K, without spin–orbit coupling. The plasma frequency is Drude's, unscreened. All electrons are taken to have one mean free path λ, which isn't calculated. Correlations that make electrons heavier are left out.", "The remaining notes are on the crystal's structure and ground state.", "The crystal lies 12 meV per atom above another structure of this formula, one built by analogy with a form of Hf₂Se₃, in space group Cc."], "structure": {"cell": {"a": 6.541, "b": 11.31, "c": 6.65, "beta": 109.07}, "sites": [["Zr", "2a", 0, 0, 0], ["Zr", "2d", 0, 0.5, 0.5], ["Zr", "4g", 0, 0.3275, 0], ["Se", "4i", 0.2443, 0, 0.7473], ["Se", "8j", 0.2498, 0.3301, 0.7366]], "relaxed_in": "r²SCAN", "starting_structure": "a calculated one from the Materials Project"}, "values": {"plasma_frequency_eV": 3.65, "rms_fermi_velocity_1e5_m_per_s": 4.9, "resistivity_times_mean_free_path_1e-16_ohm_m2": 19.3, "lowest_plasma_frequency_eV": 2.84, "highest_plasma_frequency_eV": 4.02, "resistivity_times_mean_free_path_along_best_axis_1e-16_ohm_m2": 16.8, "resistivity_times_mean_free_path_along_worst_axis_1e-16_ohm_m2": 26.7}, "ground_state": {"method": "r²SCAN", "program": "dft", "energy_above_hull_meV_per_atom": 12, "magnetic_order": "none"}, "notes_on_the_results": {"notes": ["The plasma frequency is 4.02 eV along b, 3.98 at 19° from the normal to the bc plane and 2.84 at 19° from c, with a root mean square of 3.65. On their own k-mesh, these sums have 0.49 states per eV and atom at the Fermi level.", "The resistivity times λ is 16.8 × 10⁻¹⁶ Ω m² at 18° from the normal to the bc plane, 17.0 along b and 26.7 at 18° from c, with a harmonic mean of 19.3."]}, "run_times": {"this_property": ["r²SCAN single point with band energies, 2 runs (10 atoms, 192 k-points): 20 s (bands at 94 k-points) and 57 s (bands at 654 k-points) on 4 vCPUs (AMD EPYC 9R45).", "r²SCAN single point with band energies, 2 runs (10 atoms, 192 k-points): 14 s (bands at 256 k-points) and 27 s (bands at 320 k-points) on 16 vCPUs.", "r²SCAN single point with band energies (10 atoms, 192 k-points, bands at 320 k-points): 3 s on one H100 GPU.", "BoltzTraP2, band interpolation and Boltzmann transport, 3 runs (10 atoms, 4 bands): from 3 s (94 irreducible k-points) to 4 s (654 irreducible k-points) on 4 vCPUs (Intel Xeon), summing to 10 s.", "Together these used 17 vCPU-minutes and 3 s of an H100."]}}